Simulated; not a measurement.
{"material": "amorphous Hf₀.₇Sc₀.₃O₁.₈₅ on GaN", "family": "amorphous insulators on GaN and silicon carbide", "design": {"channel": "GaN", "host": "Hf", "guest": "Sc", "share": 0.3, "nitrogen": 0}, "what": "one periodic stack of amorphous Hf₀.₇Sc₀.₃O₁.₈₅ and GaN(0001), with two interfaces", "formula": "Ga120Hf28Sc12H18N120O83", "method": "Quenched from the melt with the learned potential PET-MAD, and partly relaxed in r²SCAN with the channel's inner planes held. The barriers use this stack's line-up, HSE06 edges for the channel, and dielectric-dependent PBE0 edges for the vibrating glass. The channel is two mirrored halves, whose backs are capped with hydrogen and face each other across a gap.", "check_against_measurements": {"summary": "Barriers for holes were compared with 18 photoemission values from three groups, mostly of simple oxides on GaN. A change of insulator within one group's values was 0.63 eV off, against 1.03 eV for predicting no change, but among the metal oxides alone it was hardly better than predicting no change. Barriers for electrons failed the same check (1.6 eV off, no better than no change), and oxynitrides, the interface's own dipole and the other properties are unchecked.", "properties": {"barrier for holes": {"bar": "missed, with an error in a change of 0.63 eV, where 0.5 was allowed and predicting no change gives 1.03", "least_change_taken_as_resolved": "0.65 eV"}}, "failed": {"barrier for electrons": "an error in a change of 1.63 eV, against a bar of 0.50 and 1.60 for predicting no change"}}, "known_limit": "Against 12 measured cases on GaN and SiC, ten of this method's conduction edges were within about 0.8 eV, as often high as low. MgO's was about 3 eV too low, and that of an oxide of Al and Ti 1.5 eV too high. So a change in the barrier for electrons between insulators was no better than predicting none.", "caveats": ["By our own rule, a cell is partly crystallised if its cations' strongest Bragg peak is over half a perfect crystal's. Glassy ones have 0.15 to 0.4 of it, and some lie between.", "The hybrid's gaps of these glasses can miss those of real films by about 2 eV either way. Silica's is 9.9 eV against a measured 8.9 (Afanas'ev and Stesmans, 2000), and MgO's barriers on GaN are 2.3 eV for holes and 0.1 for electrons, against a measured 1.2 and 2.8 (Supardan and colleagues, 2019)."], "against_photoemission": "This very pair wasn't compared. In the check's HfO₂ on GaN, the barrier for holes is 0.31 eV above the median of 2 series of measurements (whose values span 1.3 eV). This design may miss by another amount.", "quench_ps": 13.8, "partly_crystallised": false, "strongest_bragg_peak_of_the_cations": 0.256, "barriers_ev": {"electrons": 2.038, "holes": 1.012}, "r2scan_gap_at_one_k_point_ev": 2.381, "largest_force_left_ev_angstrom": 0.095, "structure_from_learned_potential": {"lattice_angstrom": [[9.567, 5.524, 0.0], [-9.567, 5.524, 0.0], [0.0, 0.0, 46.045]], "sites_fractional": [["Ga", 0.9989, 0.4989, 0.6074], ["Ga", 0.167, 0.8306, 0.6117], ["Ga", 0.9986, 0.9985, 0.6114], ["Ga", 0.1565, 0.3275, 0.6099], ["Ga", 0.3353, 0.6663, 0.6087], ["Ga", 0.3281, 0.171, 0.6091], ["Ga", 0.5004, 0.5023, 0.6074], ["Ga", 0.6686, 0.8343, 0.6116], ["Ga", 0.4988, 0.9965, 0.6063], ["Ga", 0.6579, 0.3304, 0.6073], ["Ga", 0.8305, 0.668, 0.611], ["Ga", 0.8285, 0.1694, 0.6078], ["N", 0.1685, 0.6678, 0.5953], ["N", 0.3297, 0.0013, 0.597], ["N", 0.1597, 0.1638, 0.5952], ["N", 0.3274, 0.4948, 0.5963], ["N", 0.5029, 0.8311, 0.5945], ["N", 0.4938, 0.3338, 0.5939], ["N", 0.6679, 0.6693, 0.5953], ["N", 0.833, 0.0014, 0.597], ["N", 0.6611, 0.1659, 0.5935], ["N", 0.8287, 0.4996, 0.5962], ["N", 0.0012, 0.8328, 0.597], ["N", 0.9965, 0.3328, 0.594], ["Ga", 0.1674, 0.6675, 0.553], ["Ga", 0.3319, 0.9999, 0.5535], ["Ga", 0.1651, 0.1659, 0.5531], ["Ga", 0.332, 0.4989, 0.5533], ["Ga", 0.5011, 0.8325, 0.5526], ["Ga", 0.499, 0.3332, 0.5522], ["Ga", 0.6676, 0.6677, 0.5531], ["Ga", 0.8335, 0.9997, 0.5538], ["Ga", 0.6665, 0.1669, 0.5519], ["Ga", 0.8325, 0.5005, 0.5532], ["Ga", 0.0005, 0.8335, 0.554], ["Ga", 0.9999, 0.3331, 0.5523], ["N", 0.0, 0.5, 0.539], ["N", 0.1667, 0.8333, 0.539], ["N", 0.0, 0.0, 0.539], ["N", 0.1667, 0.3333, 0.539], ["N", 0.3333, 0.6667, 0.539], ["N", 0.3333, 0.1667, 0.539], ["N", 0.5, 0.5, 0.539], ["N", 0.6667, 0.8333, 0.539], ["N", 0.5, 0.0, 0.539], ["N", 0.6667, 0.3333, 0.539], ["N", 0.8333, 0.6667, 0.539], ["N", 0.8333, 0.1667, 0.539], ["Ga", 0.0, 0.5, 0.4965], ["Ga", 0.1667, 0.8333, 0.4965], ["Ga", 0.0, 0.0, 0.4965], ["Ga", 0.1667, 0.3333, 0.4965], ["Ga", 0.3333, 0.6667, 0.4965], ["Ga", 0.3333, 0.1667, 0.4965], ["Ga", 0.5, 0.5, 0.4965], ["Ga", 0.6667, 0.8333, 0.4965], ["Ga", 0.5, 0.0, 0.4965], ["Ga", 0.6667, 0.3333, 0.4965], ["Ga", 0.8333, 0.6667, 0.4965], ["Ga", 0.8333, 0.1667, 0.4965], ["N", 0.1667, 0.6667, 0.4826], ["N", 0.3333, 1.0, 0.4826], ["N", 0.1667, 0.1667, 0.4826], ["N", 0.3333, 0.5, 0.4826], ["N", 0.5, 0.8333, 0.4826], ["N", 0.5, 0.3333, 0.4826], ["N", 0.6667, 0.6667, 0.4826], ["N", 0.8333, 1.0, 0.4826], ["N", 0.6667, 0.1667, 0.4826], ["N", 0.8333, 0.5, 0.4826], ["N", 0.0, 0.8333, 0.4826], ["N", 1.0, 0.3333, 0.4826], ["Ga", 0.1667, 0.6667, 0.4401], ["Ga", 0.3333, 1.0, 0.4401], ["Ga", 0.1667, 0.1667, 0.4401], ["Ga", 0.3333, 0.5, 0.4401], ["Ga", 0.5, 0.8333, 0.4401], ["Ga", 0.5, 0.3333, 0.4401], ["Ga", 0.6667, 0.6667, 0.4401], ["Ga", 0.8333, 1.0, 0.4401], ["Ga", 0.6667, 0.1667, 0.4401], ["Ga", 0.8333, 0.5, 0.4401], ["Ga", 0.0, 0.8333, 0.4401], ["Ga", 1.0, 0.3333, 0.4401], ["N", 0.0, 0.5, 0.4262], ["N", 0.1667, 0.8333, 0.4262], ["N", 0.0, 0.0, 0.4262], ["N", 0.1667, 0.3333, 0.4262], ["N", 0.3333, 0.6667, 0.4262], ["N", 0.3333, 0.1667, 0.4262], ["N", 0.5, 0.5, 0.4262], ["N", 0.6667, 0.8333, 0.4262], ["N", 0.5, 0.0, 0.4262], ["N", 0.6667, 0.3333, 0.4262], ["N", 0.8333, 0.6667, 0.4262], ["N", 0.8333, 0.1667, 0.4262], ["Ga", 0.0, 0.5, 0.3837], ["Ga", 0.1667, 0.8333, 0.3837], ["Ga", 0.0, 0.0, 0.3837], ["Ga", 0.1667, 0.3333, 0.3837], ["Ga", 0.3333, 0.6667, 0.3837], ["Ga", 0.3333, 0.1667, 0.3837], ["Ga", 0.5, 0.5, 0.3837], ["Ga", 0.6667, 0.8333, 0.3837], ["Ga", 0.5, 0.0, 0.3837], ["Ga", 0.6667, 0.3333, 0.3837], ["Ga", 0.8333, 0.6667, 0.3837], ["Ga", 0.8333, 0.1667, 0.3837], ["N", 0.1667, 0.6667, 0.3698], ["N", 0.3333, 1.0, 0.3698], ["N", 0.1667, 0.1667, 0.3698], ["N", 0.3333, 0.5, 0.3698], ["N", 0.5, 0.8333, 0.3698], ["N", 0.5, 0.3333, 0.3698], ["N", 0.6667, 0.6667, 0.3698], ["N", 0.8333, 1.0, 0.3698], ["N", 0.6667, 0.1667, 0.3698], ["N", 0.8333, 0.5, 0.3698], ["N", 0.0, 0.8333, 0.3698], ["N", 1.0, 0.3333, 0.3698], ["H", 0.3333, 1.0, 0.3477], ["H", 0.1667, 0.1667, 0.3477], ["H", 0.3333, 0.5, 0.3477], ["H", 0.5, 0.8333, 0.3477], ["H", 0.6667, 0.6667, 0.3477], ["H", 0.6667, 0.1667, 0.3477], ["H", 0.8333, 0.5, 0.3477], ["H", 0.0, 0.8333, 0.3477], ["H", 1.0, 0.3333, 0.3477], ["Ga", 0.9967, 0.4982, 0.0009], ["Ga", 0.167, 0.8331, 0.0001], ["Ga", 0.0009, 0.0033, 0.9985], ["Ga", 0.1707, 0.3374, 0.9991], ["Ga", 0.3329, 0.6655, 0.0026], ["Ga", 0.3308, 0.1684, 0.0008], ["Ga", 0.5011, 0.5009, 0.0028], ["Ga", 0.6668, 0.8325, 0.9991], ["Ga", 0.4972, 0.0006, 0.9994], ["Ga", 0.6639, 0.3331, 0.0006], ["Ga", 0.8334, 0.6679, 0.9994], ["Ga", 0.8321, 0.162, 0.9992], ["N", 0.164, 0.6646, 0.0144], ["N", 0.3312, 0.0003, 0.014], ["N", 0.1643, 0.1684, 0.0138], ["N", 0.3334, 0.5, 0.0152], ["N", 0.5009, 0.8355, 0.0135], ["N", 0.499, 0.3326, 0.0148], ["N", 0.6688, 0.6689, 0.0144], ["N", 0.8338, 0.9995, 0.0136], ["N", 0.6662, 0.1656, 0.013], ["N", 0.8305, 0.4997, 0.0143], ["N", 0.001, 0.8364, 0.0126], ["N", 0.9997, 0.3311, 0.0126], ["Ga", 0.166, 0.6664, 0.0568], ["Ga", 0.3332, 0.0001, 0.0563], ["Ga", 0.1661, 0.1668, 0.0562], ["Ga", 0.3329, 0.4995, 0.0571], ["Ga", 0.5011, 0.8343, 0.0562], ["Ga", 0.5, 0.3329, 0.0569], ["Ga", 0.6677, 0.6678, 0.0565], ["Ga", 0.8338, 1.0, 0.056], ["Ga", 0.6668, 0.1664, 0.056], ["Ga", 0.8328, 0.5001, 0.0565], ["Ga", 0.0001, 0.8342, 0.0558], ["Ga", 0.0001, 0.3327, 0.0559], ["N", 0.0, 0.5, 0.0703], ["N", 0.1667, 0.8333, 0.0703], ["N", 0.0, 0.0, 0.0703], ["N", 0.1667, 0.3333, 0.0703], ["N", 0.3333, 0.6667, 0.0703], ["N", 0.3333, 0.1667, 0.0703], ["N", 0.5, 0.5, 0.0703], ["N", 0.6667, 0.8333, 0.0703], ["N", 0.5, 0.0, 0.0703], ["N", 0.6667, 0.3333, 0.0703], ["N", 0.8333, 0.6667, 0.0703], ["N", 0.8333, 0.1667, 0.0703], ["Ga", 0.0, 0.5, 0.1128], ["Ga", 0.1667, 0.8333, 0.1128], ["Ga", 0.0, 0.0, 0.1128], ["Ga", 0.1667, 0.3333, 0.1128], ["Ga", 0.3333, 0.6667, 0.1128], ["Ga", 0.3333, 0.1667, 0.1128], ["Ga", 0.5, 0.5, 0.1128], ["Ga", 0.6667, 0.8333, 0.1128], ["Ga", 0.5, 0.0, 0.1128], ["Ga", 0.6667, 0.3333, 0.1128], ["Ga", 0.8333, 0.6667, 0.1128], ["Ga", 0.8333, 0.1667, 0.1128], ["N", 0.1667, 0.6667, 0.1267], ["N", 0.3333, 1.0, 0.1267], ["N", 0.1667, 0.1667, 0.1267], ["N", 0.3333, 0.5, 0.1267], ["N", 0.5, 0.8333, 0.1267], ["N", 0.5, 0.3333, 0.1267], ["N", 0.6667, 0.6667, 0.1267], ["N", 0.8333, 1.0, 0.1267], ["N", 0.6667, 0.1667, 0.1267], ["N", 0.8333, 0.5, 0.1267], ["N", 0.0, 0.8333, 0.1267], ["N", 1.0, 0.3333, 0.1267], ["Ga", 0.1667, 0.6667, 0.1692], ["Ga", 0.3333, 1.0, 0.1692], ["Ga", 0.1667, 0.1667, 0.1692], ["Ga", 0.3333, 0.5, 0.1692], ["Ga", 0.5, 0.8333, 0.1692], ["Ga", 0.5, 0.3333, 0.1692], ["Ga", 0.6667, 0.6667, 0.1692], ["Ga", 0.8333, 1.0, 0.1692], ["Ga", 0.6667, 0.1667, 0.1692], ["Ga", 0.8333, 0.5, 0.1692], ["Ga", 0.0, 0.8333, 0.1692], ["Ga", 1.0, 0.3333, 0.1692], ["N", 0.0, 0.5, 0.1831], ["N", 0.1667, 0.8333, 0.1831], ["N", 0.0, 0.0, 0.1831], ["N", 0.1667, 0.3333, 0.1831], ["N", 0.3333, 0.6667, 0.1831], ["N", 0.3333, 0.1667, 0.1831], ["N", 0.5, 0.5, 0.1831], ["N", 0.6667, 0.8333, 0.1831], ["N", 0.5, 0.0, 0.1831], ["N", 0.6667, 0.3333, 0.1831], ["N", 0.8333, 0.6667, 0.1831], ["N", 0.8333, 0.1667, 0.1831], ["Ga", 0.0, 0.5, 0.2256], ["Ga", 0.1667, 0.8333, 0.2256], ["Ga", 0.0, 0.0, 0.2256], ["Ga", 0.1667, 0.3333, 0.2256], ["Ga", 0.3333, 0.6667, 0.2256], ["Ga", 0.3333, 0.1667, 0.2256], ["Ga", 0.5, 0.5, 0.2256], ["Ga", 0.6667, 0.8333, 0.2256], ["Ga", 0.5, 0.0, 0.2256], ["Ga", 0.6667, 0.3333, 0.2256], ["Ga", 0.8333, 0.6667, 0.2256], ["Ga", 0.8333, 0.1667, 0.2256], ["N", 0.1667, 0.6667, 0.2395], ["N", 0.3333, 1.0, 0.2395], ["N", 0.1667, 0.1667, 0.2395], ["N", 0.3333, 0.5, 0.2395], ["N", 0.5, 0.8333, 0.2395], ["N", 0.5, 0.3333, 0.2395], ["N", 0.6667, 0.6667, 0.2395], ["N", 0.8333, 1.0, 0.2395], ["N", 0.6667, 0.1667, 0.2395], ["N", 0.8333, 0.5, 0.2395], ["N", 0.0, 0.8333, 0.2395], ["N", 1.0, 0.3333, 0.2395], ["H", 0.3333, 1.0, 0.2617], ["H", 0.1667, 0.1667, 0.2617], ["H", 0.3333, 0.5, 0.2617], ["H", 0.5, 0.8333, 0.2617], ["H", 0.6667, 0.6667, 0.2617], ["H", 0.6667, 0.1667, 0.2617], ["H", 0.8333, 0.5, 0.2617], ["H", 0.0, 0.8333, 0.2617], ["H", 1.0, 0.3333, 0.2617], ["O", 0.5225, 0.4263, 0.8043], ["Hf", 0.9612, 0.1621, 0.7414], ["O", 0.8209, 0.5067, 0.9141], ["Sc", 0.1402, 0.2371, 0.8079], ["O", 0.5107, 0.5133, 0.9628], ["O", 0.0191, 0.3469, 0.8058], ["O", 0.8939, 0.5483, 0.8466], ["O", 0.5892, 0.3021, 0.6995], ["O", 0.4658, 0.9944, 0.9593], ["O", 0.4032, 0.5886, 0.7567], ["Hf", 0.5754, 0.7869, 0.7442], ["O", 0.0208, 0.1454, 0.8447], ["O", 0.5185, 0.3407, 0.9127], ["O", 0.3494, 0.6912, 0.8065], ["O", 0.4005, 0.9676, 0.904], ["O", 0.2794, 0.4346, 0.8079], ["Sc", 0.3539, 0.8334, 0.6721], ["O", 0.0054, 0.4997, 0.6471], ["O", 0.6842, 0.818, 0.6517], ["O", 0.8305, 0.5051, 0.7539], ["O", 0.5174, 0.922, 0.7525], ["Hf", 0.6417, 0.0938, 0.7767], ["Sc", 0.457, 0.1594, 0.9333], ["O", 0.3305, 0.2181, 0.8542], ["Hf", 0.3801, 0.5304, 0.9358], ["O", 0.7752, 0.9689, 0.7547], ["Sc", 0.6619, 0.5138, 0.9361], ["Hf", 0.4049, 0.1153, 0.7253], ["Hf", 0.823, 0.9746, 0.932], ["Hf", 0.817, 0.3124, 0.938], ["O", 0.0396, 0.5922, 0.8001], ["O", 0.8397, 0.2786, 0.8539], ["Hf", 0.2716, 0.6671, 0.8753], ["O", 0.4922, 0.5785, 0.8533], ["Hf", 0.7612, 0.3424, 0.7284], ["O", 0.7804, 0.2094, 0.699], ["Hf", 0.5703, 0.036, 0.8795], ["O", 0.2757, 0.1622, 0.7982], ["O", 0.9696, 0.754, 0.7042], ["O", 0.8394, 0.6589, 0.9594], ["O", 0.6885, 0.8455, 0.9597], ["O", 0.9717, 0.0432, 0.7069], ["Sc", 0.9847, 0.6461, 0.6703], ["Sc", 0.2706, 0.0204, 0.8726], ["O", 0.8344, 0.2396, 0.7545], ["O", 0.2077, 0.3582, 0.959], ["O", 0.7183, 0.0279, 0.8088], ["O", 0.2619, 0.0995, 0.9099], ["Hf", 0.5148, 0.666, 0.6746], ["O", 0.3043, 0.2004, 0.7029], ["O", 0.1647, 0.4731, 0.8632], ["O", 0.2368, 0.9757, 0.7442], ["O", 0.4625, 0.0545, 0.7962], ["O", 0.1779, 0.8026, 0.6526], ["Hf", 0.0005, 0.6645, 0.7405], ["Hf", 0.3327, 0.8136, 0.9376], ["O", 0.0067, 0.996, 0.6525], ["Hf", 0.4785, 0.2345, 0.8181], ["O", 0.3219, 0.1759, 0.9611], ["O", 0.006, 0.0322, 0.9576], ["O", 0.1987, 0.8715, 0.8049], ["Hf", 0.1732, 0.1871, 0.9329], ["Hf", 0.128, 0.1671, 0.6778], ["O", 0.0675, 0.8791, 0.8671], ["O", 0.3955, 0.7105, 0.7042], ["O", 0.4083, 0.6989, 0.9092], ["Hf", 0.4788, 0.5741, 0.808], ["O", 0.5629, 0.5873, 0.9075], ["Hf", 0.4642, 0.3456, 0.674], ["O", 0.8487, 0.6855, 0.6512], ["Hf", 0.1343, 0.972, 0.7794], ["Hf", 0.0359, 0.7469, 0.8312], ["O", 0.5219, 0.515, 0.648], ["Hf", 0.1796, 0.5297, 0.7866], ["Sc", 0.9361, 0.9505, 0.8636], ["O", 0.9688, 0.4837, 0.9607], ["O", 0.8241, 0.1539, 0.9575], ["Sc", 0.7713, 0.3971, 0.8771], ["O", 0.9321, 0.4891, 0.7017], ["O", 0.4537, 0.0658, 0.8497], ["O", 0.4012, 0.4721, 0.6968], ["O", 0.6383, 0.7409, 0.7846], ["O", 0.742, 0.8428, 0.8452], ["O", 0.1547, 0.5974, 0.7444], ["O", 0.1043, 0.2932, 0.6491], ["Hf", 0.6269, 0.1572, 0.6696], ["O", 0.5989, 0.2955, 0.6461], ["O", 0.168, 0.8023, 0.9599], ["Sc", 0.8587, 0.8437, 0.6821], ["O", 0.6659, 0.7577, 0.707], ["O", 0.2183, 0.7807, 0.8516], ["O", 0.673, 0.9577, 0.9014], ["O", 0.6858, 0.281, 0.8036], ["O", 0.5766, 0.2097, 0.7495], ["O", 0.6599, 0.2069, 0.9059], ["Sc", 0.9943, 0.6476, 0.9367], ["Hf", 0.8789, 0.4002, 0.8162], ["O", 0.0893, 0.313, 0.7038], ["O", 0.3084, 0.2087, 0.6484], ["O", 0.9628, 0.8813, 0.8176], ["O", 0.1444, 0.351, 0.7567], ["O", 0.3383, 0.6617, 0.962], ["O", 0.8153, 0.8402, 0.9005], ["O", 0.001, 0.1309, 0.9039], ["O", 0.9744, 0.7918, 0.7651], ["O", 0.6524, 0.3253, 0.9596], ["O", 0.1668, 0.6901, 0.9095], ["Hf", 0.8073, 0.9188, 0.7982], ["O", 0.6011, 0.3645, 0.8563], ["Sc", 0.3784, 0.8782, 0.8197], ["Hf", 0.2611, 0.5001, 0.7249], ["Hf", 0.4528, 0.3943, 0.8768], ["O", 0.9444, 0.356, 0.9056], ["O", 0.2848, 0.3715, 0.9059], ["O", 0.3749, 0.6863, 0.6484], ["Sc", 0.9607, 0.3396, 0.6734], ["Hf", 0.6154, 0.7619, 0.88], ["O", 0.5083, 0.9804, 0.6462], ["Hf", 0.0121, 0.2859, 0.8733], ["O", 0.8034, 0.199, 0.6461], ["O", 0.0122, 0.0807, 0.7777], ["O", 0.4499, 0.0173, 0.6957], ["O", 0.4791, 0.8318, 0.8602]]}, "structure_after_r2scan": {"lattice_angstrom": [[9.567, 5.524, 0.0], [-9.567, 5.524, 0.0], [0.0, 0.0, 46.045]], "sites_fractional": [["Ga", 0.9996, 0.4986, 0.6077], ["Ga", 0.1683, 0.8306, 0.6118], ["Ga", 0.9997, 0.9984, 0.6118], ["Ga", 0.1576, 0.3272, 0.6103], ["Ga", 0.3363, 0.666, 0.6091], ["Ga", 0.3294, 0.1712, 0.6095], ["Ga", 0.5016, 0.502, 0.608], ["Ga", 0.6688, 0.8336, 0.6119], ["Ga", 0.5002, 0.9965, 0.6066], ["Ga", 0.6588, 0.3296, 0.6076], ["Ga", 0.8312, 0.6679, 0.6111], ["Ga", 0.8297, 0.1693, 0.6082], ["N", 0.1697, 0.6676, 0.5955], ["N", 0.331, 0.0014, 0.5971], ["N", 0.1608, 0.1636, 0.5955], ["N", 0.3286, 0.4947, 0.5966], ["N", 0.5033, 0.8307, 0.5947], ["N", 0.495, 0.3339, 0.5942], ["N", 0.6684, 0.669, 0.5954], ["N", 0.8339, 0.001, 0.5972], ["N", 0.6624, 0.1658, 0.5936], ["N", 0.8292, 0.4993, 0.5963], ["N", 0.0023, 0.833, 0.5971], ["N", 0.9977, 0.3325, 0.5942], ["Ga", 0.1676, 0.6676, 0.5532], ["Ga", 0.3321, 0.0001, 0.5536], ["Ga", 0.1652, 0.1661, 0.5533], ["Ga", 0.3321, 0.4988, 0.5535], ["Ga", 0.5012, 0.8325, 0.5528], ["Ga", 0.499, 0.3333, 0.5524], ["Ga", 0.6676, 0.6677, 0.5533], ["Ga", 0.8335, 0.9996, 0.554], ["Ga", 0.6665, 0.1668, 0.5521], ["Ga", 0.8326, 0.5005, 0.5534], ["Ga", 0.0007, 0.8336, 0.5541], ["Ga", 0.0001, 0.3332, 0.5526], ["N", 0.0, 0.5, 0.539], ["N", 0.1667, 0.8333, 0.539], ["N", 0.0, 0.0, 0.539], ["N", 0.1667, 0.3333, 0.539], ["N", 0.3333, 0.6667, 0.539], ["N", 0.3333, 0.1667, 0.539], ["N", 0.5, 0.5, 0.539], ["N", 0.6667, 0.8333, 0.539], ["N", 0.5, 0.0, 0.539], ["N", 0.6667, 0.3333, 0.539], ["N", 0.8333, 0.6667, 0.539], ["N", 0.8333, 0.1667, 0.539], ["Ga", 0.0, 0.5, 0.4965], ["Ga", 0.1667, 0.8333, 0.4965], ["Ga", 0.0, 0.0, 0.4965], ["Ga", 0.1667, 0.3333, 0.4965], ["Ga", 0.3333, 0.6667, 0.4965], ["Ga", 0.3333, 0.1667, 0.4965], ["Ga", 0.5, 0.5, 0.4965], ["Ga", 0.6667, 0.8333, 0.4965], ["Ga", 0.5, 0.0, 0.4965], ["Ga", 0.6667, 0.3333, 0.4965], ["Ga", 0.8333, 0.6667, 0.4965], ["Ga", 0.8333, 0.1667, 0.4965], ["N", 0.1667, 0.6667, 0.4826], ["N", 0.3333, 1.0, 0.4826], ["N", 0.1667, 0.1667, 0.4826], ["N", 0.3333, 0.5, 0.4826], ["N", 0.5, 0.8333, 0.4826], ["N", 0.5, 0.3333, 0.4826], ["N", 0.6667, 0.6667, 0.4826], ["N", 0.8333, 1.0, 0.4826], ["N", 0.6667, 0.1667, 0.4826], ["N", 0.8333, 0.5, 0.4826], ["N", 0.0, 0.8333, 0.4826], ["N", 1.0, 0.3333, 0.4826], ["Ga", 0.1667, 0.6667, 0.4401], ["Ga", 0.3333, 1.0, 0.4401], ["Ga", 0.1667, 0.1667, 0.4401], ["Ga", 0.3333, 0.5, 0.4401], ["Ga", 0.5, 0.8333, 0.4401], ["Ga", 0.5, 0.3333, 0.4401], ["Ga", 0.6667, 0.6667, 0.4401], ["Ga", 0.8333, 1.0, 0.4401], ["Ga", 0.6667, 0.1667, 0.4401], ["Ga", 0.8333, 0.5, 0.4401], ["Ga", 0.0, 0.8333, 0.4401], ["Ga", 1.0, 0.3333, 0.4401], ["N", 0.0, 0.5, 0.4262], ["N", 0.1667, 0.8333, 0.4262], ["N", 0.0, 0.0, 0.4262], ["N", 0.1667, 0.3333, 0.4262], ["N", 0.3333, 0.6667, 0.4262], ["N", 0.3333, 0.1667, 0.4262], ["N", 0.5, 0.5, 0.4262], ["N", 0.6667, 0.8333, 0.4262], ["N", 0.5, 0.0, 0.4262], ["N", 0.6667, 0.3333, 0.4262], ["N", 0.8333, 0.6667, 0.4262], ["N", 0.8333, 0.1667, 0.4262], ["Ga", 0.0, 0.5, 0.3837], ["Ga", 0.1667, 0.8333, 0.3837], ["Ga", 0.0, 0.0, 0.3837], ["Ga", 0.1667, 0.3333, 0.3837], ["Ga", 0.3333, 0.6667, 0.3837], ["Ga", 0.3333, 0.1667, 0.3837], ["Ga", 0.5, 0.5, 0.3837], ["Ga", 0.6667, 0.8333, 0.3837], ["Ga", 0.5, 0.0, 0.3837], ["Ga", 0.6667, 0.3333, 0.3837], ["Ga", 0.8333, 0.6667, 0.3837], ["Ga", 0.8333, 0.1667, 0.3837], ["N", 0.1667, 0.6667, 0.3698], ["N", 0.3333, 1.0, 0.3698], ["N", 0.1667, 0.1667, 0.3698], ["N", 0.3333, 0.5, 0.3698], ["N", 0.5, 0.8333, 0.3698], ["N", 0.5, 0.3333, 0.3698], ["N", 0.6667, 0.6667, 0.3698], ["N", 0.8333, 1.0, 0.3698], ["N", 0.6667, 0.1667, 0.3698], ["N", 0.8333, 0.5, 0.3698], ["N", 0.0, 0.8333, 0.3698], ["N", 1.0, 0.3333, 0.3698], ["H", 0.3333, 1.0, 0.3477], ["H", 0.1667, 0.1667, 0.3477], ["H", 0.3333, 0.5, 0.3477], ["H", 0.5, 0.8333, 0.3477], ["H", 0.6667, 0.6667, 0.3477], ["H", 0.6667, 0.1667, 0.3477], ["H", 0.8333, 0.5, 0.3477], ["H", 0.0, 0.8333, 0.3477], ["H", 1.0, 0.3333, 0.3477], ["Ga", 0.999, 0.4987, 0.001], ["Ga", 0.1698, 0.8336, 0.9999], ["Ga", 0.0031, 0.0042, 0.9984], ["Ga", 0.1729, 0.3374, 0.9987], ["Ga", 0.3351, 0.6661, 0.0023], ["Ga", 0.3337, 0.169, 0.0004], ["Ga", 0.5033, 0.5011, 0.0022], ["Ga", 0.6691, 0.8332, 0.999], ["Ga", 0.4997, 0.0017, 0.9993], ["Ga", 0.666, 0.3339, 0.0], ["Ga", 0.8358, 0.6685, 0.9991], ["Ga", 0.8336, 0.1622, 0.9992], ["N", 0.1666, 0.6652, 0.0144], ["N", 0.3334, 0.0012, 0.0139], ["N", 0.1671, 0.1692, 0.0137], ["N", 0.3358, 0.5007, 0.0149], ["N", 0.5031, 0.8362, 0.0135], ["N", 0.5013, 0.3333, 0.0146], ["N", 0.6708, 0.6691, 0.0142], ["N", 0.8361, 0.9999, 0.0137], ["N", 0.6684, 0.1668, 0.0131], ["N", 0.8327, 0.5003, 0.0142], ["N", 0.0034, 0.8369, 0.0125], ["N", 0.002, 0.3315, 0.0127], ["Ga", 0.1664, 0.6666, 0.0566], ["Ga", 0.3334, 0.0002, 0.0562], ["Ga", 0.1663, 0.1669, 0.056], ["Ga", 0.3332, 0.4995, 0.0569], ["Ga", 0.5013, 0.8345, 0.0561], ["Ga", 0.5002, 0.333, 0.0567], ["Ga", 0.6679, 0.6677, 0.0563], ["Ga", 0.834, 0.0001, 0.0559], ["Ga", 0.6669, 0.1666, 0.0559], ["Ga", 0.8328, 0.5002, 0.0563], ["Ga", 0.0004, 0.8342, 0.0556], ["Ga", 0.0004, 0.3326, 0.0557], ["N", 0.0, 0.5, 0.0703], ["N", 0.1667, 0.8333, 0.0703], ["N", 0.0, 0.0, 0.0703], ["N", 0.1667, 0.3333, 0.0703], ["N", 0.3333, 0.6667, 0.0703], ["N", 0.3333, 0.1667, 0.0703], ["N", 0.5, 0.5, 0.0703], ["N", 0.6667, 0.8333, 0.0703], ["N", 0.5, 0.0, 0.0703], ["N", 0.6667, 0.3333, 0.0703], ["N", 0.8333, 0.6667, 0.0703], ["N", 0.8333, 0.1667, 0.0703], ["Ga", 0.0, 0.5, 0.1128], ["Ga", 0.1667, 0.8333, 0.1128], ["Ga", 0.0, 0.0, 0.1128], ["Ga", 0.1667, 0.3333, 0.1128], ["Ga", 0.3333, 0.6667, 0.1128], ["Ga", 0.3333, 0.1667, 0.1128], ["Ga", 0.5, 0.5, 0.1128], ["Ga", 0.6667, 0.8333, 0.1128], ["Ga", 0.5, 0.0, 0.1128], ["Ga", 0.6667, 0.3333, 0.1128], ["Ga", 0.8333, 0.6667, 0.1128], ["Ga", 0.8333, 0.1667, 0.1128], ["N", 0.1667, 0.6667, 0.1267], ["N", 0.3333, 1.0, 0.1267], ["N", 0.1667, 0.1667, 0.1267], ["N", 0.3333, 0.5, 0.1267], ["N", 0.5, 0.8333, 0.1267], ["N", 0.5, 0.3333, 0.1267], ["N", 0.6667, 0.6667, 0.1267], ["N", 0.8333, 1.0, 0.1267], ["N", 0.6667, 0.1667, 0.1267], ["N", 0.8333, 0.5, 0.1267], ["N", 0.0, 0.8333, 0.1267], ["N", 1.0, 0.3333, 0.1267], ["Ga", 0.1667, 0.6667, 0.1692], ["Ga", 0.3333, 1.0, 0.1692], ["Ga", 0.1667, 0.1667, 0.1692], ["Ga", 0.3333, 0.5, 0.1692], ["Ga", 0.5, 0.8333, 0.1692], ["Ga", 0.5, 0.3333, 0.1692], ["Ga", 0.6667, 0.6667, 0.1692], ["Ga", 0.8333, 1.0, 0.1692], ["Ga", 0.6667, 0.1667, 0.1692], ["Ga", 0.8333, 0.5, 0.1692], ["Ga", 0.0, 0.8333, 0.1692], ["Ga", 1.0, 0.3333, 0.1692], ["N", 0.0, 0.5, 0.1831], ["N", 0.1667, 0.8333, 0.1831], ["N", 0.0, 0.0, 0.1831], ["N", 0.1667, 0.3333, 0.1831], ["N", 0.3333, 0.6667, 0.1831], ["N", 0.3333, 0.1667, 0.1831], ["N", 0.5, 0.5, 0.1831], ["N", 0.6667, 0.8333, 0.1831], ["N", 0.5, 0.0, 0.1831], ["N", 0.6667, 0.3333, 0.1831], ["N", 0.8333, 0.6667, 0.1831], ["N", 0.8333, 0.1667, 0.1831], ["Ga", 0.0, 0.5, 0.2256], ["Ga", 0.1667, 0.8333, 0.2256], ["Ga", 0.0, 0.0, 0.2256], ["Ga", 0.1667, 0.3333, 0.2256], ["Ga", 0.3333, 0.6667, 0.2256], ["Ga", 0.3333, 0.1667, 0.2256], ["Ga", 0.5, 0.5, 0.2256], ["Ga", 0.6667, 0.8333, 0.2256], ["Ga", 0.5, 0.0, 0.2256], ["Ga", 0.6667, 0.3333, 0.2256], ["Ga", 0.8333, 0.6667, 0.2256], ["Ga", 0.8333, 0.1667, 0.2256], ["N", 0.1667, 0.6667, 0.2395], ["N", 0.3333, 1.0, 0.2395], ["N", 0.1667, 0.1667, 0.2395], ["N", 0.3333, 0.5, 0.2395], ["N", 0.5, 0.8333, 0.2395], ["N", 0.5, 0.3333, 0.2395], ["N", 0.6667, 0.6667, 0.2395], ["N", 0.8333, 1.0, 0.2395], ["N", 0.6667, 0.1667, 0.2395], ["N", 0.8333, 0.5, 0.2395], ["N", 0.0, 0.8333, 0.2395], ["N", 1.0, 0.3333, 0.2395], ["H", 0.3333, 1.0, 0.2617], ["H", 0.1667, 0.1667, 0.2617], ["H", 0.3333, 0.5, 0.2617], ["H", 0.5, 0.8333, 0.2617], ["H", 0.6667, 0.6667, 0.2617], ["H", 0.6667, 0.1667, 0.2617], ["H", 0.8333, 0.5, 0.2617], ["H", 0.0, 0.8333, 0.2617], ["H", 1.0, 0.3333, 0.2617], ["O", 0.5252, 0.4266, 0.8019], ["Hf", 0.9638, 0.1641, 0.742], ["O", 0.832, 0.5039, 0.9146], ["Sc", 0.1439, 0.2404, 0.8072], ["O", 0.5145, 0.5111, 0.9622], ["O", 0.0212, 0.3507, 0.8075], ["O", 0.8945, 0.5538, 0.8478], ["O", 0.5934, 0.3028, 0.6996], ["O", 0.4715, 0.997, 0.9594], ["O", 0.4103, 0.5897, 0.758], ["Hf", 0.5814, 0.7906, 0.7453], ["O", 0.0224, 0.1474, 0.844], ["O", 0.5373, 0.3452, 0.91], ["O", 0.3494, 0.6938, 0.8077], ["O", 0.4129, 0.9722, 0.9038], ["O", 0.2828, 0.4381, 0.8089], ["Sc", 0.3567, 0.8341, 0.6723], ["O", 0.0041, 0.4994, 0.6472], ["O", 0.6827, 0.8173, 0.6519], ["O", 0.8307, 0.5094, 0.7535], ["O", 0.5161, 0.9183, 0.7542], ["Hf", 0.6488, 0.0961, 0.7767], ["Sc", 0.4674, 0.1635, 0.9328], ["O", 0.3332, 0.2179, 0.8536], ["Hf", 0.3835, 0.5301, 0.9355], ["O", 0.7753, 0.9773, 0.7558], ["Sc", 0.669, 0.516, 0.9356], ["Hf", 0.4074, 0.1138, 0.7261], ["Hf", 0.8272, 0.9733, 0.932], ["Hf", 0.8272, 0.3144, 0.9376], ["O", 0.042, 0.5958, 0.8014], ["O", 0.844, 0.288, 0.8562], ["Hf", 0.2787, 0.6741, 0.8749], ["O", 0.5006, 0.5803, 0.8525], ["Hf", 0.7647, 0.345, 0.7287], ["O", 0.7845, 0.2109, 0.6994], ["Hf", 0.5814, 0.0395, 0.8785], ["O", 0.2783, 0.1648, 0.7972], ["O", 0.9712, 0.7556, 0.7041], ["O", 0.8451, 0.6604, 0.9592], ["O", 0.693, 0.8453, 0.9598], ["O", 0.9742, 0.0442, 0.7074], ["Sc", 0.9864, 0.6476, 0.6703], ["Sc", 0.2793, 0.0204, 0.8725], ["O", 0.8416, 0.2461, 0.7548], ["O", 0.2128, 0.3571, 0.9588], ["O", 0.7163, 0.0303, 0.8105], ["O", 0.275, 0.104, 0.9098], ["Hf", 0.5158, 0.6648, 0.6753], ["O", 0.3068, 0.1974, 0.703], ["O", 0.1667, 0.4792, 0.8636], ["O", 0.241, 0.9741, 0.7448], ["O", 0.4673, 0.0591, 0.7957], ["O", 0.1808, 0.8034, 0.6526], ["Hf", 0.0035, 0.665, 0.7402], ["Hf", 0.3409, 0.8166, 0.9373], ["O", 0.0085, 0.9979, 0.6528], ["Hf", 0.4814, 0.2369, 0.817], ["O", 0.3297, 0.1789, 0.9608], ["O", 0.0108, 0.0337, 0.9577], ["O", 0.2014, 0.8747, 0.8056], ["Hf", 0.1788, 0.1853, 0.9324], ["Hf", 0.1308, 0.168, 0.6784], ["O", 0.0731, 0.8853, 0.8679], ["O", 0.3961, 0.708, 0.7047], ["O", 0.4127, 0.6996, 0.9089], ["Hf", 0.4828, 0.5735, 0.807], ["O", 0.5641, 0.5854, 0.9075], ["Hf", 0.4662, 0.3445, 0.6746], ["O", 0.85, 0.6864, 0.6513], ["Hf", 0.1346, 0.9714, 0.7797], ["Hf", 0.0395, 0.7516, 0.8324], ["O", 0.5222, 0.5136, 0.6484], ["Hf", 0.1813, 0.5333, 0.7881], ["Sc", 0.9442, 0.9589, 0.8659], ["O", 0.9753, 0.4864, 0.961], ["O", 0.8244, 0.1522, 0.958], ["Sc", 0.7602, 0.3991, 0.8773], ["O", 0.9382, 0.4921, 0.7021], ["O", 0.4632, 0.0713, 0.8495], ["O", 0.4052, 0.4713, 0.6978], ["O", 0.6447, 0.7479, 0.7856], ["O", 0.751, 0.852, 0.8461], ["O", 0.1575, 0.5952, 0.7456], ["O", 0.1075, 0.2949, 0.6496], ["Hf", 0.6297, 0.1571, 0.6702], ["O", 0.5996, 0.2928, 0.6462], ["O", 0.1758, 0.8047, 0.96], ["Sc", 0.8605, 0.8455, 0.6827], ["O", 0.6688, 0.7605, 0.7074], ["O", 0.227, 0.7928, 0.8528], ["O", 0.6821, 0.961, 0.9012], ["O", 0.6924, 0.2841, 0.8034], ["O", 0.5817, 0.2085, 0.7494], ["O", 0.6717, 0.2098, 0.9057], ["Sc", 0.0027, 0.6507, 0.9369], ["Hf", 0.8817, 0.4054, 0.8176], ["O", 0.0936, 0.3145, 0.7047], ["O", 0.3107, 0.2093, 0.6487], ["O", 0.9647, 0.8788, 0.8176], ["O", 0.1489, 0.3484, 0.7582], ["O", 0.3448, 0.6637, 0.9619], ["O", 0.8155, 0.8344, 0.9014], ["O", 0.0075, 0.1198, 0.9025], ["O", 0.9787, 0.7926, 0.7645], ["O", 0.6563, 0.3275, 0.9593], ["O", 0.1741, 0.6959, 0.9094], ["Hf", 0.8106, 0.9241, 0.8006], ["O", 0.6013, 0.3701, 0.8538], ["Sc", 0.3831, 0.8839, 0.8193], ["Hf", 0.2661, 0.4988, 0.7266], ["Hf", 0.4542, 0.3949, 0.876], ["O", 0.9677, 0.3427, 0.9096], ["O", 0.2907, 0.3684, 0.906], ["O", 0.3758, 0.6854, 0.6488], ["Sc", 0.9639, 0.3412, 0.6739], ["Hf", 0.62, 0.7621, 0.88], ["O", 0.5102, 0.9811, 0.6464], ["Hf", 0.0175, 0.2894, 0.8728], ["O", 0.8051, 0.1989, 0.6464], ["O", 0.012, 0.0797, 0.7783], ["O", 0.4528, 0.0166, 0.6964], ["O", 0.4863, 0.8351, 0.8604]]}, "definitions": "The barrier for holes is the channel's valence edge less the insulator's, and that for electrons is the insulator's conduction edge less the channel's. By our own rule, the glass's valence edge passes over one filled level for every 20 anions, which in oxides usually puts it 0.2 to 0.7 eV under the highest, and with nitrogen can put it further. Its conduction edge passes over up to as many empty levels that are spread over fewer than ten atoms.", "run_times": ["r²SCAN and HSE06 on the channel's crystal (4 atoms): 11 s on 16 vCPUs (Intel Xeon).", "melt, quench and vibrations of the glass with PET-MAD, 6 runs (97 atoms): 1,925 to 2,149 s each on 4 vCPUs (AMD EPYC).", "r²SCAN relaxation of the glass in the DFT code, 6 runs (97 atoms): 108 to 354 s each on 16 vCPUs (AMD EPYC, Intel Xeon).", "levels of the glass in the DFT code, once with HSE06 and twice with dielectric-dependent PBE0, 6 runs (97 atoms): 325 to 1,279 s each on 16 vCPUs (AMD EPYC, Intel Xeon).", "melt and quench of the insulator on the channel with PET-MAD, 10 runs (291 atoms): 1,119 to 1,877 s each on 16 vCPUs (AMD EPYC).", "r²SCAN relaxation of the stack in the DFT code, 10 runs (381 atoms): 433 to 1,023 s each on 16 vCPUs (AMD EPYC, Intel Xeon)."]}